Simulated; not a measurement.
{"series": "Ions by the loss of Me from InMeₙ(AsH3), in the gas", "what_changes": "the number of Me ligands, n", "about": "These values are gathered from the members' own records, and the series may have further members that aren't given here. A pair of members is compared in the methods that have both. The methods disagree on it if two put it in opposite orders, each by more than any stated margin, and it's otherwise too close to tell if one is within that margin. Signs are counted likewise. A percentage is null where the mean size is within the margin. Agreement between methods doesn't show that they're right.", "quantities": [{"quantity": "the threshold at 0 K of dissociative attachment, with the electron on what is lost, in eV"}, {"quantity": "the threshold at 0 K of dissociative ionisation, in eV", "methods_and_checks": ["A threshold is the least energy that an electron has to bring for the parts at rest, with no barrier or resonance calculated, and a negative one means that the step gives out energy. Single points in PySCF, in a triple-zeta basis with diffuse functions (quadruple zeta for CCSD(T)), on ωB97X-D3(BJ) structures, with a shared spin–orbit shift and, unless the value is vertical, zero-point energy. A member may never have been made. Each ion has the lowest form that any start reached. Other isomers weren't searched for, and may lie lower. The check that follows covers only the members that are marked as within it. On 16 measured thresholds of dissociative ionisation (of halomethanes, three hydrides and three carbonyls), ωB97M-V is off by a mean of 0.25 eV (2.1%), which passes the limit of 3% that was set beforehand, as do its trends."], "members": [{"member": "e⁻ + InMe(AsH3) → In(AsH3)⁺ + CH3 + 2 e⁻", "ωB97M-V": 7.56, "PBE0-D3(BJ)": 7.45, "r²SCAN-D4": 7.42, "B2GP-PLYP-D3(BJ)": 7.4, "CCSD(T)": 7.52}, {"member": "e⁻ + InMe2(AsH3) → InMe(AsH3)⁺ + CH3 + 2 e⁻", "ωB97M-V": 8.1, "PBE0-D3(BJ)": 7.95, "r²SCAN-D4": 7.88, "B2GP-PLYP-D3(BJ)": 7.91, "CCSD(T)": 8.08}], "agreement": {"margin": 0.05, "all methods": {"on_each_member's_sign": {"disagree": 0}, "on_each_pair's_order": {"agree": 1, "disagree": 0}}, "PBE0-D3(BJ) against ωB97M-V": {"on_each_member's_sign": {"disagree": 0}, "on_each_pair's_order": {"agree": 1, "disagree": 0}, "mean_difference": -0.13, "mean_absolute_difference_as_percent_of_the_mean_size": 1.7, "mean_absolute_difference_in_changes_between_members_as_percent_of_their_mean_size": 7.4}, "r²SCAN-D4 against ωB97M-V": {"on_each_member's_sign": {"disagree": 0}, "on_each_pair's_order": {"agree": 1, "disagree": 0}, "mean_difference": -0.18, "mean_absolute_difference_as_percent_of_the_mean_size": 2.3, "mean_absolute_difference_in_changes_between_members_as_percent_of_their_mean_size": 14.8}, "B2GP-PLYP-D3(BJ) against ωB97M-V": {"on_each_member's_sign": {"disagree": 0}, "on_each_pair's_order": {"agree": 1, "disagree": 0}, "mean_difference": -0.175, "mean_absolute_difference_as_percent_of_the_mean_size": 2.2, "mean_absolute_difference_in_changes_between_members_as_percent_of_their_mean_size": 5.6}, "CCSD(T) against ωB97M-V": {"on_each_member's_sign": {"disagree": 0}, "on_each_pair's_order": {"agree": 1, "disagree": 0}, "mean_difference": -0.03, "mean_absolute_difference_as_percent_of_the_mean_size": 0.4, "mean_absolute_difference_in_changes_between_members_as_percent_of_their_mean_size": 3.7}}}, {"quantity": "the threshold at 0 K of dissociative attachment, with the electron on what remains, in eV"}]}